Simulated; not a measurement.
{"formula": "Sn0.881Zr0.119O2", "space_group": "P4_2/mnm", "property": "random alloy", "of": {"alloy": "Sn1-xZrxO2", "x": 0.119}, "method": {"name": "r²SCAN on a special quasirandom cell of 126 atoms, at 0 K and without the entropy of mixing; the gap is HSE06's without spin–orbit coupling, self-consistent on one k-point, plus what a dense mesh adds in the end members, and with degenerate band edges averaged", "program": "The DFT code, and icet 4.0 for the arrangement", "known_error": "In our tests on 31 oxides and halides of Zn, Cd, Ga, In, Ge, Sn or Sb, HSE06's gap was nearly always narrower than the measured one, by 0.55 eV on average; in 15 alloys, mostly of tetrahedral semiconductors, its bowing was 0.2 eV off on average."}, "notes": ["In our tests two codes' mixing energies differed by up to 1.3 meV per atom, which here would be 0.04 eV in the interaction parameter.", "The distances are means over each shared site's 6 nearest atoms."], "caution": "Some of these results are doubtful; see the notes after them.", "structure": {"cell": {"a": 4.773, "c": 3.21}, "sites": [[{"Sn": 0.881, "Zr": 0.119}, "2a", 0, 0, 0], ["O", "4f", 0.3057, 0.3057, 0]], "relaxed_in": "r²SCAN", "starting_structure": "one between the relaxed SnO2 and ZrO2, both begun in the structure of SnO2, which is a measured one from the Crystallography Open Database"}, "values": {"band_gap_eV": 3.23, "band_gap_with_spin_orbit_eV": 3.24, "gap_type": "direct", "valence_top_at": "Γ", "conduction_bottom_at": "Γ", "bowing_at_this_x_eV": -0.98, "end_members_gaps_in_this_structure_eV": {"SnO2": 2.84, "ZrO2": 5.21}, "mixing_energy_meV_per_atom": 9.1, "interaction_parameter_eV_per_shared_site": 0.261, "formation_energy_eV_per_atom": -2.076, "density_g_per_cm3": 6.69, "volume_Å3_per_atom": 12.19, "volume_above_vegards_law_percent": 0.1, "mean_nearest_neighbour_distances_Å": {"Sn–O": 2.07, "Zr–O": 2.1}}, "ground_state": {"method": "r²SCAN", "program": "dft", "energy_above_hull_meV_per_atom": 16}, "notes_on_the_results": {"notes": ["The gap lies 0.1 eV above the line between the end members', and may be too wide by about as much, since so small a cell lacks the larger clusters that would narrow it. The bowing is in the same doubt.", "Among measured and predicted phases the hull is of SnO2 (P4_2/mnm) and ZrO2 (P2_1/c), and lies 7 meV per atom below the end members in this structure, from which the mixing energy is taken.", "The structure is the supercell's average, in SnO2's symmetry, and the atoms lie up to 0.05 Å from its sites. A learned potential took the relaxation's first steps, and DFT finished it.", "The formation energy is relative to grey Sn, ω-Zr (lower in r²SCAN than its usual form) and O₂ molecules."]}, "run_times": {"this_property": ["r²SCAN single point, 4 runs (6 atoms): from 4 s (72 k-points) to 11 s (168 k-points) on 4 vCPUs, summing to 29 s.", "r²SCAN relaxation (6 atoms, 175 k-points, 5 steps): 5 s on 4 vCPUs (Intel Xeon).", "r²SCAN single point with band energies, 2 runs (6 atoms, 175 k-points): 4 s (bands at 3 k-points) and 9 s (bands at 93 k-points) on 4 vCPUs (Intel Xeon).", "r²SCAN+SOC single point with band energies (6 atoms, 72 k-points, bands at 9 k-points): 6 s on 4 vCPUs (Intel Xeon).", "The learned potential PET-MAD, first guess at the structure, which DFT may not use (6 atoms): 10 s on 4 vCPUs (AMD EPYC).", "r²SCAN single point, 4 runs (6 atoms): from 4 s (175 k-points, spin-polarised) to 5 s (504 k-points) on 4 vCPUs (Intel Xeon), summing to 17 s.", "r²SCAN relaxation, 3 runs (6 atoms): from 4 s (72 k-points, 2 steps) to 6 s (54 k-points, 7 steps) on 4 vCPUs (Intel Xeon), summing to 15 s.", "r²SCAN relaxation (126 atoms, 2×2×2 k-mesh, 5 steps): 98 s on 16 vCPUs (Intel Xeon).", "r²SCAN single point with band energies, 4 runs (6 atoms): from 3 s (175 k-points, bands at 24 k-points) to 4 s (175 k-points, bands at 93 k-points) on 4 vCPUs (Intel Xeon), summing to 13 s.", "r²SCAN single point with band energies (126 atoms, 1 k-point, bands at 1 k-point): 10 s on 16 vCPUs (AMD EPYC).", "The learned potential PET-MAD, relaxations of the shaken end members, with the choice of their supercell (126 atoms): 34 s on 4 vCPUs (Intel Xeon).", "HSE06 single point with band energies, 4 runs (6 atoms, bands at 4 k-points): from 5 s (175 k-points) to 10 s (21 k-points) on 16 vCPUs, summing to 31 s.", "icet and the learned potential PET-MAD, search for a special quasirandom structure, and its relaxation to start DFT from (126 atoms): 46 s on 4 vCPUs (Intel Xeon).", "r²SCAN+SOC single point with band energies, 2 runs (6 atoms, 21 k-points, bands at 4 k-points): 5 s each on 4 vCPUs (Intel Xeon).", "HSE06 single point with unfolded bands (126 atoms, 1 k-point, bands at 1 k-point): 24 min on 16 vCPUs (Intel Xeon).", "Together these used 7.4 vCPU-hours.", "Of these, the runs added for a random alloy's supercell (methods run: r²SCAN, a learned potential, HSE06, r²SCAN+SOC) used 7.4 vCPU-hours.", "A calculation may also rest on runs that weren't added for it.", "Its runs, timed or not, include those on its pure end members."]}}